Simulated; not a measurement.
{"formula": "La2NiIrGa", "space_group": "P4/nmm", "property": "Bader charges", "method": {"name": "r²SCAN, with Bader's analysis of the density", "program": "our DFT code", "known_error": "In our tests on over 100 crystals, our DFT code's and VASP's mean charges of an element differed by 0.01 e in the median, and by about 0.3 e at most, in perchlorates, where our DFT code's match a calculation with all the electrons."}, "notes": ["Sites are numbered by element in the order of the structure's list, and are given only where an element's atoms differ by 0.05 e or more.", "A Bader charge is not an oxidation state: in a salt it's usually smaller, and in an alloy it also counts how the atoms share the space.", "Our own script averages the atoms' charges, and gives any maximum of the density on a bond between two like atoms of a non-metal or metalloid to those atoms.", "Electrons between the atoms, as in an electride, count as an atom's unless the density has a maximum there.", "The values leave out spin–orbit coupling."], "structure": {"origin_choice": 2, "cell": {"a": 4.211, "c": 13.308}, "sites": [["La", "2c", 0.25, 0.25, 0.176], ["La", "2c", 0.25, 0.25, 0.6038], ["Ni", "2a", 0.75, 0.25, 0], ["Ir", "2c", 0.25, 0.25, 0.3813], ["Ga", "2c", 0.25, 0.25, 0.9128]], "relaxed_in": "r²SCAN", "starting_structure": "a calculated one from the Alexandria database"}, "values": {"mean_charges_e": {"La": 1.41, "Ni": -0.55, "Ir": -1.73, "Ga": -0.54}, "charges_of_unlike_sites_e": {"La1": 1.38, "La2": 1.44}, "mean_basin_volumes_Å3": {"La": 23.6, "Ni": 15.4, "Ir": 32.9, "Ga": 22.4}}, "ground_state": {"method": "r²SCAN", "program": "our DFT code", "energy_above_hull_meV_per_atom": 51, "magnetic_order": "none"}, "run_times": {"this_property": ["Our DFT code, r²SCAN single point with Bader charges (10 atoms, 392 k-points): 53 s on 4 vCPUs (Intel Xeon)."]}}